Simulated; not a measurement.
{"formula": "Li2MnV2S6", "space_group": "C2/m", "property": "magnetocrystalline anisotropy and orbital moments", "method": {"name": "r²SCAN with spin–orbit coupling, in the projected form, by second variation, summed by tetrahedra, without the spins' canting", "program": "dft", "known_error": "On 20 ferromagnetic metals in our tests, given their measured structures and orders, it had the measured easy direction for 16 and the anisotropy constant within a factor of two for 10, but another order can reverse its sign. r²SCAN has no unique form for spins that can tilt. On 60 random magnets with small cells, in the DFT code but with smearing, older PAW data and coarser k-meshes, the spin–orbit part in its multicollinear form, which we trust less, differed from the projected form's by a median of 21%, and had the other sign for 6."}, "notes": ["These values belong to the calculated collinear order, which may well not be the real one, and another order would have others.", "The anisotropy field is 2K/M, the magnetic hardness is √(K/μ₀M²), and the bound on the energy product is for a coercivity as large as that field.", "The anisotropy is for 0 K, and includes the dipolar energy. We haven't tested the orbital moments against measurements.", "An element's sites are numbered as they come in the structure.", "The remaining notes are on the crystal's structure and ground state.", "Without a U, r²SCAN can turn an insulating sulfide or selenide with moments into a metal, as r²SCAN did GaV₄S₈ in our tests, though most such metals had no gap in HSE06 either.", "r²SCAN can give a metal moments that are too large, or that the real one lacks, and can choose the wrong order."], "caution": "The crystal's structure or ground state is in some doubt; see the notes after the results.", "structure": {"cell": {"a": 6.066, "b": 10.309, "c": 6.304, "beta": 106.89}, "sites": [["Li", "4g", 0, 0.176, 0], ["Mn", "2c", 0, 0, 0.5], ["V", "4h", 0, 0.3474, 0.5], ["S", "4i", 0.2564, 0, 0.2681], ["S", "8j", 0.2251, 0.1669, 0.7168]], "relaxed_in": "r²SCAN", "starting_structure": "a calculated one from the Alexandria database"}, "values": {"anisotropy_constant_MJ_per_m3": 0.041, "anisotropy_energy_meV_per_magnetic_atom": 0.016, "easy_axis": "b", "hard_axis": "[0.71 0 1]", "direction_is_clear_of_the_k_point_error": true, "anisotropy_field_T": 0.24, "magnetic_hardness_parameter": 0.53, "bound_on_the_energy_product_kJ_per_m3": 37, "spin_magnetisation_T": 0.43, "orbital_moments_μB": {"spins along b": {"V": -0.032, "S1": 0.003}, "spins along [1 0 −0.48]": {"V": -0.027, "S1": 0.001}}}, "ground_state": {"method": "r²SCAN", "program": "dft", "energy_above_hull_meV_per_atom": 14, "magnetic_order": "ferromagnetic", "kind_of_order_is_decided_in_this_method": false}, "notes_on_the_results": {"notes": ["Spin–orbit coupling is added to the collinear state by second variation. In r²SCAN the spin moments within atomic spheres are Mn 3.37, V 1.66, S1 −0.13, S2 −0.07 μB. The magnetic atoms are taken to be those of Mn and V.", "The easiest direction is b. Spins along [1 0 −0.48] cost 0.0162 meV per magnetic atom more, and along [0.71 0 1], the hardest, 0.0921. The barrier between the first two is K = 0.041 MJ/m³, to within about 0.003 from the k-points and how they are summed.", "In meV per magnetic atom, the energy along [1 0 −0.48] less that along b is made of +0.0146 from spin–orbit coupling in second variation with smearing, −0.0026 from removing the smearing and +0.0043 from the dipolar fields between the atoms (without a sample's shape). Half the change in each element's spin–orbit energy is Li +0.0000, Mn −0.0104, V +0.0188, S +0.0062. That splits what two elements cause together equally between them, and would add up to the first part if second order were exact.", "Orbital moments are means over a site's atoms, projected on orthogonalised (Löwdin) atomic orbitals, in second variation, and positive where parallel to the atom's spin.", "The dipolar part is summed over the spin density of the run without spin–orbit coupling. It leaves out each atom's field on itself, taking an atom to be all the points that lie nearest to it. With touching spheres as the atoms, it would be +0.0039 meV per magnetic atom, in place of +0.0043.", "In its projected form, r²SCAN sees the spin density only along the direction that is being tested, so a tilt of the spins away from that direction has no exchange field. Symmetry lets the spins cant when they lie along some of these directions. The projected form leaves out the energy of that canting, which can exceed the whole anisotropy, and reverse its sign.", "The finest k-mesh has 1,536 points. The directions' energies are summed on it by tetrahedra, which have no smearing but converge more slowly with the k-mesh. The density, the spin and orbital moments and the elements' shares have a Gaussian smearing of 0.1 eV. The PAW data and the cutoff, of 528 eV, are the defaults of the DFT code.", "The remaining notes are on the crystal's structure and ground state.", "The magnetic order is undecided, since the lowest states are too close to rank with confidence."]}, "run_times": {"this_property": ["r²SCAN single point (11 atoms, 192 k-points, spin-polarised): 57 s on 4 vCPUs (Intel Xeon).", "NumPy and SciPy, dipolar sum over the spin density: 13 s on 4 vCPUs (Intel Xeon).", "r²SCAN single point with force-theorem magnetic anisotropy, continued from the converged state (11 atoms, 192 k-points, 1,536-point k-mesh for the non-self-consistent bands, spin-polarised): 9.4 min on 4 vCPUs (Intel Xeon).", "Together these used 42 vCPU-minutes."]}}